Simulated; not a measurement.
{"formula": "KAg2IBr8", "space_group": "P-1", "property": "electric field gradients and quadrupole couplings", "method": {"name": "r²SCAN+rVV10", "program": "dft", "known_error": "In our tests on 74 crystals, none a known magnet or with a U, 83 quadrupole couplings lay typically 10% from the measured ones, but small ones can be far off, and in four salts with nearly degenerate d orbitals Fe's Mössbauer splittings were mostly 1.6 to 3 times too large."}, "notes": ["The gradients are for atoms at rest. Vzz is the tensor's principal value of largest size. A coupling is the size of eQVzz/h, for the isotope's tabulated quadrupole moment Q (Stone, IAEA, INDC(NDS)-0833, 2021). A site's number counts its element's sites in the structure's order.", "Spin–orbit coupling is left out, which can move the gradients at and beside I. In our tests it moved some heavy elements' by next to nothing, and Bi's in Bi₂Se₃ by over half.", "The gradients are those of the magnetic state, whose order, uneven filling of the orbitals or slight distortion can give a site a gradient or an asymmetry that the structure's symmetry forbids. Where it makes a site's atoms differ, the largest is given. An NQR line leaves out the hyperfine field of that order, which would split it.", "The remaining notes are on the crystal's structure and ground state.", "r²SCAN+rVV10 can choose the wrong magnetic order, or give one to a crystal that really has none."], "caution": "The crystal's structure or ground state is in some doubt; see the notes after the results.", "structure": {"cell": {"a": 6.036, "b": 8.13, "c": 8.281, "alpha": 90.85, "beta": 94.25, "gamma": 109.32}, "sites": [["K", "1a", 0, 0, 0], ["Ag", "2i", 0.0028, 0.2506, 0.5007], ["I", "1c", 0, 0.5, 0], ["Br", "2i", 0.2625, 0.3445, 0.8451], ["Br", "2i", 0.2724, 0.5679, 0.4368], ["Br", "2i", 0.2508, 0.058, 0.4008], ["Br", "2i", 0.2792, 0.7854, 0.8596]], "relaxed_in": "r²SCAN+rVV10", "starting_structure": "a calculated one from the Alexandria database"}, "values": {"sites": {"K": {"Vzz_1e21_V_per_m2": 2.38, "asymmetry": 0.09, "isotope": "39K", "quadrupole_coupling_size_MHz": 3.46, "highest_NQR_line_MHz": 1.73}, "Ag": {"Vzz_1e21_V_per_m2": 4.18, "asymmetry": 0.72}, "I": {"Vzz_1e21_V_per_m2": -161, "asymmetry": 0.07, "isotope": "127I", "quadrupole_coupling_size_MHz": 2672, "highest_NQR_line_MHz": 801}, "Br1": {"Vzz_1e21_V_per_m2": 52.3, "asymmetry": 0.04, "Vzz_axis": "towards a neighbouring I", "isotope": "79Br", "quadrupole_coupling_size_MHz": 391, "highest_NQR_line_MHz": 195}, "Br2": {"Vzz_1e21_V_per_m2": -36.0, "asymmetry": 0.16, "Vzz_axis": "at 84° to its shortest bond (to Ag)", "isotope": "79Br", "quadrupole_coupling_size_MHz": 268, "highest_NQR_line_MHz": 135}, "Br3": {"Vzz_1e21_V_per_m2": -27.7, "asymmetry": 0.25, "Vzz_axis": "at 89° to its shortest bond (to Ag)", "isotope": "79Br", "quadrupole_coupling_size_MHz": 207, "highest_NQR_line_MHz": 105}, "Br4": {"Vzz_1e21_V_per_m2": 52.2, "asymmetry": 0.04, "Vzz_axis": "towards a neighbouring I", "isotope": "79Br", "quadrupole_coupling_size_MHz": 390, "highest_NQR_line_MHz": 195}}}, "ground_state": {"method": "r²SCAN+rVV10", "program": "dft", "energy_above_hull_meV_per_atom": 70, "magnetic_order": "antiferromagnetic"}, "notes_on_the_results": {"notes": ["By Löwdin's projections, Br1's p orbital along the axis of Vzz holds 1.48 electrons, and the two across it 1.95 each on average; Br2's p orbital along the axis of Vzz holds 1.97 electrons, and the two across it 1.68 each on average; Br4's p orbital along the axis of Vzz holds 1.47 electrons, and the two across it 1.95 each on average. These counts move charge from anions to cations, so they compare only between sites with like neighbours, and to about 0.03 electron. In our tests such counts followed large changes of a gradient, but not always those of about 10%.", "The remaining notes are on the crystal's structure and ground state.", "The crystal's relaxation moved far from the starting structure.", "In r²SCAN+rVV10, a gap as narrow as this crystal's is often half the real one, or less."]}, "run_times": {"this_property": ["r²SCAN+rVV10 single point with electric field gradients (24 atoms, 135 k-points, spin-polarised): 5.6 min on 16 vCPUs (Intel Xeon).", "r²SCAN+rVV10 single point (24 atoms, 135 k-points, spin-polarised): 6.7 min on 16 vCPUs (Intel Xeon).", "Together these used 3.3 vCPU-hours."]}}